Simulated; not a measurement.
{"formula": "BaMg2RhZn", "space_group": "P4/mmm", "property": "optical response and colour of a metal", "method": {"name": "r²SCAN", "program": "dft", "known_error": "In our tests on 21 metals, its reflectance near 633 nm missed the measured one by 4 percentage points in the median, but by 19 to 28 in copper, TiN and AuAl₂, and in an earlier test by 38 in VN."}, "notes": ["The spectrum is that of independent particles, without local fields or spin–orbit coupling. The free electrons' damping isn't calculated, but taken as 0.1 eV. The transitions between bands are smeared by 0.1 eV, and their lifetimes, which would smooth peaks and dips, are left out.", "A reflectance is a flat surface's at normal incidence, and the colour is that of its mirror reflection in daylight. They and ε are means over polarisations. The film is free-standing and has that mean ε, and the sunlight is AM1.5G. The sphere is far smaller than the wavelength, and a value for a range is a mean over photon energy. The dip is the lowest clear local minimum from 390 to 750 nm, and its place is only rough.", "The lowest plasmon is taken as the first energy at which ε₁ rises through zero with an ε₂ under 2, or under 5 if that zero is sharp. The strongest peak of energy loss can lie far higher. Over 8 eV ε₁ often grazes zero, so the plasmon can be many eV wide, and another zero could have counted. Its energy hasn't been tested against measurement."], "values": {"unscreened_plasma_energy_of_free_electrons_eV": 4.18, "polarisation_of_plasmon_and_onset": "none, as they are those of the mean ε", "lowest_plasmon_eV": 9.87, "interband_onset_eV": null, "reflectance_percent": {"450 nm": 37, "550 nm": 42, "633 nm": 39, "650 nm": 38}, "permittivity_at_633_nm": {"ε1": 5.8, "ε2": 12}, "dip_in_reflectance": {"wavelength_nm": 470, "reflectance_percent": 37}, "interband_ε2": {"0.5 eV": 8.4, "0.75 eV": 6.1, "1 eV": 4.8, "1.25 eV": 4.3, "1.5 eV": 5.8, "2 eV": 12, "3 eV": 10, "5 eV": 4.5}, "colour_CIELAB": {"L*": 70, "a*": -3, "b*": 4, "C*": 5}, "sunlight_absorbed_by_an_opaque_piece_percent": 55, "daylight_through_a_10_nm_film_percent": 36, "width_of_hyperbolic_range_eV": 0.0, "absorption_of_a_small_sphere_in_water_um2_per_um3": {"400 to 700 nm": 18, "700 to 1350 nm": 13}, "mean_interband_ε2_from_800_to_2500_nm": 5.5}, "structure": {"cell": {"a": 5.03, "c": 5.012}, "sites": [["Ba", "1a", 0, 0, 0], ["Mg", "2e", 0, 0.5, 0.5], ["Rh", "1d", 0.5, 0.5, 0.5], ["Zn", "1c", 0.5, 0.5, 0]], "relaxed_in": "r²SCAN", "starting_structure": "a calculated one from the Alexandria database"}, "ground_state": {"method": "r²SCAN", "program": "dft", "energy_above_hull_meV_per_atom": 48, "magnetic_order": "none"}, "notes_on_the_results": {"notes": ["The mean ε₁ first rises through zero at 1.26 eV, but with an ε₂ of 5.2 that is too damped to count as a plasmon. The lowest zero that is sharp, or has little loss, is the plasmon at 9.87 eV.", "Up to 8 eV, the mean ε₂ of the transitions between bands has a local peak of 13 at 2.1 eV. It is already over 1 at 0.3 eV, the lowest energy that is looked at, so no onset is given. A clear window, in which it stays under 1 just above the plasmon, is looked for only where the plasmon lies under 5 eV.", "At 633 nm, depending on the polarisation, it reflects 37% across c and 43% along c, a contrast of 5 points by the unrounded values.", "Between 0.5 and 5 eV, a small sphere of it in water absorbs with its most prominent peak at 1.19 eV, where its cross-section for each volume is 22 μm² per μm³ and ε is −3.1 + 4.9i for the polarisation that absorbs most. By 5 eV that cross-section has risen further, to 90. The sphere's plasmon needs ε₁ near −3.5 and a small ε₂.", "From 3.30 eV to 3.73 eV, ε₁ is negative for one polarisation and positive for another, and that is the widest of several such stretches. But to count as hyperbolic it has to be larger in size than ε₂ in both, and no such range is 0.05 eV wide. Within that stretch it comes nearest at 3.48 eV, where ε is 0.75 + 7.9i across c and −2.5 + 12i along c."]}, "run_times": {"this_property": ["r²SCAN single point with independent-particle optics (5 atoms, 432 k-points, 77 bands, k·p interpolation between the k-points): 42 s on 4 vCPUs (AMD EPYC)."]}}